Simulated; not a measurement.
{"formula": "TlCeP2Se6", "space_group": "P2_1/c", "property": "magnetic ground state among collinear orders", "method": {"name": "r²SCAN+rVV10", "program": "dft", "known_error": "On compounds of Ce, Yb and the actinides in our tests, it told rightly whether a magnet has a net moment or is an antiferromagnet in 29 of 41, and gave moments to 30 of 43 that have no magnetic order. Its competing phases and elements may have used any of our builds. Put on one zero, their energies agreed within 0.13 meV per atom in nine of ten, but about one magnetic run in fifty ended in another state."}, "notes": ["The moments are spins alone, and a site's is that within a sphere whose radius is about 0.4 of its atom's shortest bond.", "The values with spin–orbit coupling rest on a further run, with no atom moved and the spins started along c. All the others leave it out. A small change in Ce's spin doesn't show that the coupling matters little.", "r²SCAN leaves the 4f electron of trivalent Ce at the Fermi level, which can make an insulator a metal. A partly filled 4f shell has several states in r²SCAN, and a calculation can end in one that is up to 0.1 eV per atom above the lowest.", "The moment on Ce is the spin alone, without the orbital moment, which opposes the spin and is usually larger."], "caution": "Some of these results are doubtful; see the notes after them.", "structure": {"cell": {"a": 12.311, "b": 7.741, "c": 11.869, "beta": 109.85}, "sites": [["Tl", "4e", 0.1291, 0.0918, 0.3754], ["Ce", "4e", 0.3481, 0.605, 0.5944], ["P", "4e", 0.2056, 0.6184, 0.2662], ["P", "4e", 0.3213, 0.0982, 0.7541], ["Se", "4e", 0.1041, 0.5179, 0.3687], ["Se", "4e", 0.1237, 0.7109, 0.0826], ["Se", "4e", 0.2094, 0.209, 0.1377], ["Se", "4e", 0.3273, 0.6847, 0.8657], ["Se", "4e", 0.4078, 0.1936, 0.9372], ["Se", "4e", 0.4472, 0.5255, 0.1842]], "relaxed_in": "r²SCAN+rVV10", "starting_structure": "a calculated one from the Materials Project"}, "values": {"magnetic_order": "ferromagnetic", "kind_of_order_is_decided_in_this_method": true, "net_moment_μB_per_formula_unit": 1.0, "magnetisation_T": 0.044, "site_moments_μB": {"Ce": 1.01}, "with_spin_orbit": {"sizes_of_spin_moments_μB": {"Ce": 1.0}, "net_spin_moment_μB_per_formula_unit": 0.99}, "without_it_on_the_same_k_points": {"sizes_of_spin_moments_μB": {"Ce": 1.01}, "net_spin_moment_μB_per_formula_unit": 1.0}, "list_of_orders": [{"order": "spins opposed in none of the Ce–Ce pairs at 5.23 Å, all at 5.76 Å, all at 6.34 Å and none at 8.25 Å", "energy_meV_per_magnetic_atom": -1.9}, {"order": "spins opposed in all of the Ce–Ce pairs at 5.23 Å, none at 5.76 Å, all at 6.34 Å and all at 8.25 Å", "energy_meV_per_magnetic_atom": -1.9}, {"order": "spins opposed in all of the Ce–Ce pairs at 5.23 Å, half at 5.76 Å, half at 6.34 Å and none at 8.25 Å", "energy_meV_per_magnetic_atom": -1.7}, {"order": "spins opposed in all of the Ce–Ce pairs at 5.23 Å, all at 5.76 Å, none at 6.34 Å and all at 8.25 Å", "energy_meV_per_magnetic_atom": -1.6}, {"order": "parallel spins", "energy_meV_per_magnetic_atom": 0}]}, "ground_state": {"method": "r²SCAN+rVV10", "program": "dft", "energy_above_hull_meV_per_atom": 0}, "notes_on_the_results": {"notes": ["By their coarse meshes of k-points, the list's energies can be several meV off.", "The pairs that Se bridges at over 140° are Ce–Se–Ce at 6.34 Å (157°).", "This is the lowest state found from 14 collinear starts. The list's distances and energies, per Ce, are from rougher runs with fewer k-points, on the structure relaxed from parallel spins. With the two compared states relaxed and with the full k-points, the best other state lies 2.6 meV per Ce higher. The list leaves out further states, from −1.0 up.", "Beside the open 4f shell of trivalent Ce, the gap in r²SCAN+rVV10 usually opens at the 4f levels, and one of this size was typically a third of HSE06's in our tests."]}}